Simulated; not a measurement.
{"formula": "YMg2Rh2", "space_group": "P4/mbm", "property": "optical response and colour of a metal", "method": {"name": "r²SCAN", "program": "dft", "known_error": "In our tests on 21 metals, its reflectance near 633 nm missed the measured one by 4 percentage points in the median, but by 19 to 28 in copper, TiN and AuAl₂, and in an earlier test by 38 in VN."}, "notes": ["The spectrum is that of independent particles, without local fields or spin–orbit coupling. The free electrons' damping isn't calculated, but taken as 0.1 eV. The transitions between bands are smeared by 0.1 eV, and their lifetimes, which would smooth peaks and dips, are left out.", "A reflectance is a flat surface's at normal incidence, and the colour is that of its mirror reflection in daylight. They and ε are means over polarisations. The film is free-standing and has that mean ε, and the sunlight is AM1.5G. The sphere is far smaller than the wavelength, and a value for a range is a mean over photon energy. The dip is the lowest clear local minimum from 390 to 750 nm, and its place is only rough.", "The lowest plasmon is taken as the first energy at which ε₁ rises through zero with an ε₂ under 2, or under 5 if that zero is sharp. The strongest peak of energy loss can lie far higher. Over 8 eV ε₁ often grazes zero, so the plasmon can be many eV wide, and another zero could have counted. Its energy hasn't been tested against measurement."], "values": {"unscreened_plasma_energy_of_free_electrons_eV": 3.83, "least_unscreened_plasma_energy_over_polarisations_eV": 3.27, "polarisation_of_plasmon_and_onset": "along c", "lowest_plasmon_eV": 8.21, "interband_onset_eV": null, "reflectance_percent": {"450 nm": 56, "550 nm": 53, "633 nm": 53, "650 nm": 52}, "permittivity_at_633_nm": {"ε1": 2.0, "ε2": 23}, "dip_in_reflectance": {"wavelength_nm": 730, "reflectance_percent": 48}, "interband_ε2": {"0.5 eV": 21, "0.75 eV": 29, "1 eV": 39, "1.25 eV": 27, "1.5 eV": 21, "2 eV": 22, "3 eV": 15, "5 eV": 5.8}, "colour_CIELAB": {"L*": 78, "a*": 1, "b*": -2, "C*": 2}, "sunlight_absorbed_by_an_opaque_piece_percent": 44, "daylight_through_a_10_nm_film_percent": 23, "width_of_hyperbolic_range_eV": 0.0, "absorption_of_a_small_sphere_in_water_um2_per_um3": {"400 to 700 nm": 13, "700 to 1350 nm": 6.2}, "mean_interband_ε2_from_800_to_2500_nm": 29}, "structure": {"cell": {"a": 7.495, "c": 3.195}, "sites": [["Y", "2a", 0, 0, 0], ["Mg", "4h", 0.1363, 0.6363, 0.5], ["Rh", "4g", 0.3407, 0.8407, 0]], "relaxed_in": "r²SCAN", "starting_structure": "a calculated one from the Alexandria database"}, "ground_state": {"method": "r²SCAN", "program": "dft", "energy_above_hull_meV_per_atom": 78, "magnetic_order": "none"}, "notes_on_the_results": {"notes": ["The free electrons' plasma energy is 3.83 eV (3.3 across c and 4.7 along c). The plasmon is given for light polarised along c, where the crystal conducts best. That polarisation's ε₁ first rises through zero at 1.34 eV, but with an ε₂ of 11 that is too damped to count as a plasmon. The lowest zero that is sharp, or has little loss, is the plasmon at 8.21 eV.", "Up to 8 eV, the mean ε₂ of the transitions between bands has a local peak of 39 at 1.0 eV. For light polarised along c, the ε₂ of the transitions between bands is already over 1 at 0.3 eV, the lowest energy that is looked at, so no onset is given. A clear window, in which it stays under 1 just above the plasmon, is looked for only where the plasmon lies under 5 eV.", "At 633 nm, by axis, ε is −2.2 + 30i across c and 11 + 9.9i along c. Depending on the polarisation, it reflects 61% across c and 37% along c, a contrast of 24 points.", "The absorption of a small sphere of it in water has no strong, clear peak between 0.5 and 5 eV, but rises to 93 μm² per μm³ by 5 eV. The sphere's plasmon needs ε₁ near −3.5 and a small ε₂.", "From 1.93 eV to 2.82 eV, ε₁ is negative for one polarisation and positive for another, and that is the widest of several such stretches. But to count as hyperbolic it has to be larger in size than ε₂ in both, and no such range is 0.05 eV wide. Within that stretch it comes nearest at 2.08 eV, where ε is −5.8 + 24i across c and 12 + 12i along c."]}, "run_times": {"this_property": ["r²SCAN single point with independent-particle optics (10 atoms, 350 k-points, 175-point k-mesh for the optics, 150 bands, k·p interpolation between the k-points): 94 s on 4 vCPUs (AMD EPYC)."]}}